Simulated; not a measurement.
{"formula": "BaCuScS3", "space_group": "Cmcm", "property": "band gap", "method": {"name": "HSE06, without phonons or spin–orbit coupling, but for the values that name the coupling", "program": "dft", "known_error": "In our tests on 80 compounds of Cu or Ag, HSE06 missed the measured gap by 0.35 eV on average, and was usually too narrow."}, "notes": ["Coordinates of k are in the reciprocal axes of the conventional cell."], "values": {"band_gap_eV": 1.77, "gap_type": "indirect", "valence_top_at": "Γ", "conduction_bottom_at": "zone-boundary point k = (0, 1, 0)", "least_direct_gap_eV": 1.99, "least_direct_gap_at": "zone-boundary point k = (0, 1, 0)", "band_gap_with_spin_orbit_eV": 1.77}, "measured": ["The measured optical gap is 2.06 eV, at an unstated temperature, by diffuse reflectance, on a powder, taken here to be of the form with space group Cmcm (Azarapin et al., European Journal of Inorganic Chemistry, 2021).", "A measured optical gap includes the effect of vibrations, which usually narrow it, by as much as 1 eV in the widest gaps. The exciton's binding lowers it too, and only some calculations include that. It can lie above a calculated one where the gap is indirect or forbidden, or where it is read from a Tauc plot, which depends on the kind of transition that is assumed.", "Measured: band gap 2.06 eV (powder, diffuse reflection spectroscopy)."], "structure": {"cell": {"a": 3.894, "b": 13.446, "c": 9.805}, "sites": [["Ba", "4c", 0, 0.256, 0.25], ["Cu", "4c", 0, 0.5328, 0.25], ["Sc", "4a", 0, 0, 0], ["S", "4c", 0, 0.9375, 0.25], ["S", "8f", 0, 0.3732, 0.5545]], "relaxed_in": "r²SCAN", "starting_structure": "a calculated one from the Open Quantum Materials Database"}, "ground_state": {"method": "r²SCAN", "program": "dft", "energy_above_hull_meV_per_atom": 0, "band_gap_eV": 1.06, "magnetic_order": "none"}, "notes_on_the_results": {"notes": ["Spin–orbit coupling doesn't change the gap in r²SCAN on this structure, and so is taken not to change HSE06's.", "The remaining notes are on the crystal's structure and ground state.", "The crystal's relaxation began in space group Pnma with 24 atoms in the primitive cell, and ended within 0.03 Å of the higher symmetry of space group Cmcm."]}, "run_times": {"this_property": ["HSE06 single point with band energies (12 atoms, 81 k-points, bands at 3 k-points): 24 s on 16 vCPUs (AMD EPYC).", "r²SCAN+SOC single point with band energies (12 atoms, 48 k-points, with a search for the band edges over many further k-points): 14 s on 16 vCPUs (AMD EPYC).", "Together these used 10 vCPU-minutes.", "Of these, the runs added for a study of the band edges with spin–orbit coupling (methods run: r²SCAN+SOC) used 3.7 vCPU-minutes.", "A calculation may also rest on runs that weren't added for it."]}}